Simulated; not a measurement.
{"formula": "RhSn", "space_group": "P2_13", "property": "Mössbauer parameters", "of": {"nucleus": "119Sn"}, "method": {"name": "r²SCAN", "program": "dft", "known_error": "In our tests its isomer shifts missed 27 measured ones by 0.12 mm/s on average, and its splittings were typically a quarter off, and too large for tin(II)."}, "notes": ["The parameters are for atoms at rest. The splitting has the sign of eQVzz, for the excited nucleus's tabulated quadrupole moment Q of −132 mb (Stone, IAEA, INDC(NDS)-0833, 2021).", "The isomer shift is against CaSnO₃ or SnO₂, from the density at the nucleus by a straight line that is fitted to measured shifts. How well it ranks similar crystals hasn't been tested.", "Spin–orbit coupling is left out, which can move the gradients at and beside Sn. In our tests it moved some heavy elements' by next to nothing, and Bi's in Bi₂Se₃ by over half.", "The remaining notes are on the crystal's structure and ground state.", "A real form can lie above another if it is made at high pressure or temperature. DFT can also misrank two forms, as r²SCAN puts rutile above anatase, and hcp Co above bcc."], "caution": "The crystal's structure or ground state is in some doubt; see the notes after the results.", "structure": {"cell": {"a": 5.154}, "sites": [["Rh", "4a", 0.1055, 0.1055, 0.1055], ["Sn", "4a", 0.4101, 0.4101, 0.4101]], "relaxed_in": "r²SCAN", "starting_structure": "a measured one from the Crystallography Open Database"}, "values": {"sites": {"Sn": {"isomer_shift_mm_per_s": 1.52, "quadrupole_splitting_mm_per_s": 0.75, "Vzz_1e21_V_per_m2": -9.09, "asymmetry": 0, "Vzz_axis": "along ⟨111⟩ (towards a neighbouring Rh)"}}}, "ground_state": {"method": "r²SCAN", "program": "dft", "energy_above_hull_meV_per_atom": 27, "magnetic_order": "none"}, "notes_on_the_results": {"notes": ["By Löwdin's projections, Sn's valence shell holds 1.30 s and 2.62 p electrons, of which the p orbital along the axis of Vzz holds 0.93 electrons, and the two across it 0.84 each on average. These counts move charge from anions to cations, so they compare only between sites with like neighbours, and to about 0.03 electron. So small an imbalance says little about the gradient. In a few test crystals an s electron was worth about +3.6 mm/s of shift, and a p electron −0.4.", "The remaining notes are on the crystal's structure and ground state.", "The crystal lies 27 meV per atom above another structure of this formula, one built by analogy with a form of RhGe, in space group Pnma."]}, "run_times": {"this_property": ["r²SCAN single point with electric field gradients (8 atoms, 2,662 k-points): 10 s on 16 vCPUs (AMD EPYC).", "r²SCAN single point with electric field gradients (8 atoms, 1,372 k-points): 23 s on 4 vCPUs (AMD EPYC).", "r²SCAN single point (8 atoms, 686 k-points): 23 s on 4 vCPUs (AMD EPYC).", "Together these used 5.7 vCPU-minutes."]}}